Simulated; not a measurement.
{"formula": "GaAlBi2", "space_group": "R3m", "property": "band gap", "method": {"name": "HSE06, without phonons or spin–orbit coupling, but for the values that name the coupling", "program": "dft", "known_error": "In our tests HSE06 closed several narrow gaps, of up to 0.3 eV, and an optical one of 0.75 eV. A zero can also be false where the real crystal has a lower symmetry."}, "caution": "The crystal's structure or ground state is in some doubt; see the notes after the results.", "values": {"band_gap_eV": 0.0, "band_gap_with_spin_orbit_eV": 0.0}, "structure": {"cell": {"a": 4.477, "c": 21.928}, "sites": [["Ga", "3a", 0, 0, 0], ["Al", "3a", 0, 0, 0.4996], ["Bi", "3a", 0, 0, 0.1247], ["Bi", "3a", 0, 0, 0.6251]], "relaxed_in": "r²SCAN+rVV10", "starting_structure": "a guess, made by putting other elements into another crystal's structure, and relaxing or resizing it with learned potentials"}, "ground_state": {"method": "r²SCAN+rVV10", "program": "dft", "energy_above_hull_meV_per_atom": 18, "band_gap_eV": 0.0, "band_gap_with_spin_orbit_eV": 0.0, "magnetic_order": "none"}, "notes_on_the_results": {"notes": ["The bands touch, cross or nearly do, so any gap is under 0.05 eV.", "The band edges aren't followed once the gap has closed, so how far the bands overlap or have crossed is unknown.", "When HSE06 is made self-consistent with spin–orbit coupling, any gap is still under 0.05 eV.", "The remaining notes are on the crystal's structure and ground state.", "The ground state's bands, in r²SCAN+rVV10, touch or overlap only slightly, and that functional can close a real gap.", "Spin–orbit coupling takes the ground state's density of states at the Fermi level from 0.01 to 0.03 per eV per atom."]}, "run_times": {"this_property": ["HSE06 single point with band energies (4 atoms, 108 k-points, bands at 3 k-points): 29 s on 16 vCPUs (AMD EPYC).", "HSE06+SOC single point (4 atoms, 108 k-points): 67 s on 16 vCPUs (AMD EPYC).", "Together these used 26 vCPU-minutes."]}}